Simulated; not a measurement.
{"formula": "CuPt2F12", "space_group": "P-1", "property": "magnetic ground state among collinear orders", "method": {"name": "r²SCAN+U+rVV10 (U = 3 eV on Cu)", "program": "dft", "known_error": "It can choose the wrong order, or give one to a crystal that really has none, and on three antiferromagnets of divalent Cu in our tests, r²SCAN with a U made the strongest coupling 1.3 to 1.9 times the measured one. Its competing phases and elements may have used one too. Put on one zero, their energies agreed within 0.13 meV per atom in nine of ten, but about one magnetic run in fifty ended in another state."}, "notes": ["The moments are spins alone, and a site's is that within a sphere whose radius is about 0.4 of its atom's shortest bond.", "A label such as F1 counts that element's sites, in the structure's order.", "The values with spin–orbit coupling rest on a further run, with no atom moved and the spins started along c. All the others leave it out.", "The ground state's two gaps alone don't show whether spin–orbit coupling has inverted the bands.", "The magnetic orders were compared without spin–orbit coupling, which is strong on Pt, and can change which is lowest."], "caution": "Some of these results are doubtful; see the notes after them.", "values": {"magnetic_order": "ferromagnetic", "kind_of_order_is_decided_in_this_method": true, "net_moment_μB_per_formula_unit": 3.0, "magnetisation_T": 0.19, "site_moments_μB": {"Cu": 0.85, "Pt": 0.34, "F1": 0.16, "F2": 0.08, "F3": 0.06, "F4": 0.06, "F5": 0.07, "F6": 0.15}, "spin_polarisation_at_fermi_level_percent": -100, "whole_band_gap_of_the_insulating_spin_eV": 3.1, "with_spin_orbit": {"sizes_of_spin_moments_μB": {"Cu": 0.83, "Pt": 0.26, "F": 0.07}, "net_spin_moment_μB_per_formula_unit": 2.46}, "without_it_on_the_same_k_points": {"sizes_of_spin_moments_μB": {"Cu": 0.85, "Pt": 0.34, "F": {"from": 0.06, "to": 0.16}}, "net_spin_moment_μB_per_formula_unit": 3.0}, "list_of_orders": [{"order": "parallel spins", "energy_meV_per_magnetic_atom": 0}, {"order": "spins opposed in none of the Cu–Pt pairs at 3.55 Å, none at 3.62 Å and all of the Pt–Pt pairs at 4.69 Å", "energy_meV_per_magnetic_atom": 21}, {"order": "spins opposed in all of the Cu–Pt pairs at 3.55 Å, none at 3.62 Å and none of the Pt–Pt pairs at 4.69 Å", "energy_meV_per_magnetic_atom": 22}, {"order": "Cu opposed to Pt (spins opposed in all of the Cu–Pt pairs at 3.55 Å, all at 3.62 Å and none of the Pt–Pt pairs at 4.69 Å)", "energy_meV_per_magnetic_atom": 38}]}, "structure": {"cell": {"a": 4.907, "b": 5.321, "c": 8.254, "alpha": 73.32, "beta": 88.53, "gamma": 63.31}, "sites": [["Cu", "1a", 0, 0, 0], ["Pt", "2i", 0.249, 0.5008, 0.7458], ["F", "2i", 0.0286, 0.2625, 0.4493], ["F", "2i", 0.0307, 0.2564, 0.1273], ["F", "2i", 0.0429, 0.2453, 0.795], ["F", "2i", 0.4437, 0.7425, 0.7001], ["F", "2i", 0.4777, 0.7391, 0.0459], ["F", "2i", 0.4773, 0.7444, 0.3675]], "relaxed_in": "r²SCAN+U+rVV10 (U = 3 eV on Cu)", "starting_structure": "a guess, made by putting other elements into another crystal's structure, and relaxing or resizing it with learned potentials"}, "ground_state": {"method": "r²SCAN+U+rVV10", "program": "dft", "energy_above_hull_meV_per_atom": 6}, "notes_on_the_results": {"notes": ["By their coarse meshes of k-points, the list's energies can be several meV off.", "The polarisation is averaged over about 0.1 eV, and is negative since it favours the minority spin.", "This is the lowest state found from 18 collinear starts. The list's distances and energies, per Cu, are from rougher runs with fewer k-points, on the structure relaxed from parallel spins. With the two compared states relaxed and with the full k-points, the best other state lies 16.1 meV per Cu higher. The list leaves out further states, from +25 up.", "The electrons with a U may settle in several states, and this is the lowest that a search found in this cell.", "The ground state's Fermi level lies about 0.3 eV below a gap of about 1.6 eV, with 2 holes between them for every 15 atoms. It is a half-metal, with its gap in the majority spin.", "The crystal comes out as a metal with its U, which suits insulators: a U favours moments, and an order of charges or orbitals that would open a gap can be missed."]}}